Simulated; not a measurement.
{"formula": "MgGa2Sn2", "space_group": "P4/mbm", "property": "plasma frequency and Fermi velocity", "method": {"name": "r²SCAN", "program": "The DFT code and BoltzTraP2 26.3.1", "known_error": "In our tests on 28 metals, its plasma frequencies missed the measured ones by 13% in the median and were mostly too high, most of all in the magnets Fe and FeSn, at 1.7 and 2.6 times the measured."}, "notes": ["BoltzTraP2 interpolated the bands from 4095 irreducible k-points. The sums over the Fermi surface are at 300 K, without spin–orbit coupling. The plasma frequency is Drude's, unscreened. All electrons are taken to have one mean free path λ, which isn't calculated. Correlations that make electrons heavier are left out.", "The remaining notes are on the crystal's structure and ground state.", "r²SCAN puts grey tin, the reference for Sn, about 0.1 eV per atom too far below white tin, the metal (against the real difference in Mehl et al., arXiv:2010.07168). So a metal's formation energy can be about 0.1 eV too high for each Sn atom, as our fit to measured intermetallics also finds, with a wide scatter. That changes its energy above the hull only where elemental Sn is a competing phase."], "values": {"plasma_frequency_eV": 7.34, "rms_fermi_velocity_1e5_m_per_s": 10.6, "resistivity_times_mean_free_path_1e-16_ohm_m2": 10.3, "lowest_plasma_frequency_eV": 6.76, "highest_plasma_frequency_eV": 8.37, "resistivity_times_mean_free_path_along_best_axis_1e-16_ohm_m2": 8.13, "resistivity_times_mean_free_path_along_worst_axis_1e-16_ohm_m2": 11.8}, "structure": {"cell": {"a": 7.351, "c": 4.158}, "sites": [["Mg", "2a", 0, 0, 0], ["Ga", "4g", 0.1229, 0.6229, 0], ["Sn", "4h", 0.314, 0.814, 0.5]], "relaxed_in": "r²SCAN", "starting_structure": "a calculated one from the Alexandria database"}, "ground_state": {"method": "r²SCAN", "program": "dft", "energy_above_hull_meV_per_atom": 178, "magnetic_order": "none"}, "notes_on_the_results": {"notes": ["The plasma frequency is 6.76 eV in the ab plane and 8.37 along c, with a root mean square of 7.34. On their own k-mesh, these sums have 0.41 states per eV and atom at the Fermi level.", "The resistivity times λ is 11.8 × 10⁻¹⁶ Ω m² in the ab plane and 8.13 along c, with a harmonic mean of 10.3."]}, "run_times": {"this_property": ["r²SCAN single point with band energies (10 atoms, 192 k-points, bands at 48 k-points): 27 s on 4 vCPUs (Intel Xeon).", "r²SCAN single point with band energies, 12 runs (10 atoms, 192 k-points): from 10 s (bands at 320 k-points) to 65 s (bands at 1,365 k-points) on 16 vCPUs, summing to 5.8 min.", "BoltzTraP2, band interpolation and Boltzmann transport, 5 runs (10 atoms, 11 bands): from 18 s (48 irreducible k-points) to 49 s (1,555 irreducible k-points) on 4 vCPUs (AMD EPYC), summing to 2.1 min.", "BoltzTraP2, band interpolation and Boltzmann transport (10 atoms, 11 bands, 4,095 irreducible k-points): 2.4 min on 32 vCPUs (AMD EPYC).", "Together these used 3.0 vCPU-hours."]}}